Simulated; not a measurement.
{"formula": "TiAl0.5Ga0.5", "space_group": "P4/mmm", "property": "random alloy", "of": {"alloy": "TiAl1-xGax", "x": 0.5}, "method": {"name": "r²SCAN on a special quasirandom cell of 64 atoms, at 0 K and without the entropy of mixing", "program": "The DFT code, and icet 4.0 for the arrangement", "known_error": "We have no test on such alloys, and in our tests on eight alloys of two metals, the mixing energy missed the measured or fitted one by 17 meV per atom on average, and by 48 in Cu–Au."}, "notes": ["The cell's spins were started in the antiferromagnetic order that was found for TiAl. No other start was tried, so a lower state may exist, and a real alloy's spins may be disordered. The mixing energy is taken from each end member's own lowest state, which for TiGa has no moments.", "In our tests on metals, r²SCAN made strong magnets' moments 14% too large on average, and gave moments to many that have no magnetic order, which can also shift a mixing energy.", "The distances are means over each shared site's 12 nearest atoms.", "The formation energy is relative to ω-Ti (lower in r²SCAN than its usual form), fcc Al and α-Ga."], "caution": "Some of these results are doubtful; see the notes after them.", "values": {"mixing_energy_meV_per_atom": -0.6, "interaction_parameter_eV_per_shared_site": -0.005, "formation_energy_eV_per_atom": -0.487, "net_spin_moment_μB_per_atom": 0.0, "mean_sizes_of_spin_moments_in_atomic_spheres_μB": {"Ti": 0.11}, "density_g_per_cm3": 5.08, "volume_Å3_per_atom": 15.74, "volume_above_vegards_law_percent": -0.1, "mean_nearest_neighbour_distances_Å": {"Ti–Al": 2.82, "Ti–Ga": 2.81, "Al–Al": 2.79, "Al–Ga": 2.79, "Ga–Ga": 2.83}}, "structure": {"cell": {"a": 2.801, "c": 4.013}, "sites": [["Ti", "1a", 0, 0, 0], [{"Al": 0.5, "Ga": 0.5}, "1d", 0.5, 0.5, 0.5]], "relaxed_in": "r²SCAN", "starting_structure": "one between the relaxed TiAl and TiGa, both begun in the structure of TiAl, which is a calculated one from the Materials Project"}, "ground_state": {"method": "r²SCAN", "program": "dft", "energy_above_hull_meV_per_atom": 10}, "notes_on_the_results": {"notes": ["Among measured and predicted phases the hull is of Ti5Ga3 (I4/mcm), TiAl2 (I4_1/amd) and TiGa (P4/mmm), and lies 11 meV per atom below the end members in this structure, from which the mixing energy is taken.", "The mixing energy takes the end members on the cell's own k-points, and would be −0.9 meV per atom with them on their usual meshes. In our tests on small cells of metals, the k-points left errors of up to 4 meV per atom in the mixing energy.", "The structure is the supercell's average, in TiAl's symmetry, and the atoms lie up to 0.04 Å from its sites. A learned potential took the relaxation's first steps, and DFT finished it.", "Another structure of this formula, one from OQMD in space group P4/mmm, lies 2 meV per atom below the crystal, which counts as a tie, and has nearly the same volume."]}, "run_times": {"this_property": ["r²SCAN single point, 12 runs: from 3 s (2 atoms, 256 k-points, spin-polarised) to 17 s (4 atoms, 864 k-points, spin-polarised, light settings) on 4 vCPUs (Intel Xeon), summing to 1.7 min.", "r²SCAN relaxation, 6 runs (2 atoms): from 9 s (6,358 k-points, 4 steps) to 34 s (2,700 k-points, spin-polarised, 4 steps) on 4 vCPUs (Intel Xeon), summing to 2.1 min.", "r²SCAN relaxation (4 atoms, 3,200 k-points, spin-polarised, 5 steps): 13 s on 16 vCPUs (Intel Xeon).", "r²SCAN single point with band energies (4 atoms, 3,200 k-points, bands at 278 k-points, spin-polarised): 7 s on 16 vCPUs (Intel Xeon).", "The learned potential PET-MAD, first guess at the structure, which DFT may not use (2 atoms): 12 s on 4 vCPUs (AMD EPYC).", "r²SCAN single point, 12 runs: from 7 s (2 atoms, 1,694 k-points, light settings) to 18 s (4 atoms, 2,000 k-points, spin-polarised) on 4 vCPUs (Intel Xeon), summing to 2.0 min.", "r²SCAN single point (64 atoms, 5×5×5 k-mesh, spin-polarised): 60 min on 16 vCPUs (Intel Xeon).", "r²SCAN relaxation, 3 runs (2 atoms): from 25 s (2,916 k-points, spin-polarised, 4 steps) to 32 s (6,760 k-points, 5 steps) on 4 vCPUs (Intel Xeon), summing to 86 s.", "r²SCAN relaxation, 2 runs (64 atoms, 48 k-points, spin-polarised, 4 steps): 39 to 49 min each on 16 vCPUs (Intel Xeon).", "r²SCAN single point with band energies (2 atoms, 1,372 k-points, bands at 558 k-points): 8 s on 4 vCPUs (Intel Xeon).", "The learned potential PET-OMat, relaxations of the shaken end members, with the choice of their supercell (64 atoms): 29 s on 4 vCPUs (AMD EPYC).", "icet and the learned potential PET-OMat, search for a special quasirandom structure, and its relaxation to start DFT from (64 atoms): 27 s on 4 vCPUs (AMD EPYC).", "Together these used 40 vCPU-hours.", "Its runs, timed or not, include those on its pure end members."]}}